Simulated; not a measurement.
{"formula": "BaI2", "space_group": "Pnma", "property": "the cohesive energy", "method": {"name": "diffusion Monte Carlo on cohesion, starting from the crystal as relaxed in r²SCAN+rVV10", "program": "QMCPACK 4.4.0; Quantum ESPRESSO 7.5", "as_run": ["QMCPACK calculated the energy by diffusion Monte Carlo, with the nodes of LDA's orbitals, for the structure that r²SCAN+rVV10 relaxed, and moved no atom."], "by_quantity": ["cohesive energy: diffusion Monte Carlo"], "in_general": "Fixed-node diffusion Monte Carlo on LDA's orbitals with ccECP pseudopotentials, extrapolated from two supercells and two time steps, without vibrations or spin–orbit coupling. In our tests this set-up missed twelve simple crystals' measurements without zero-point energy (Goldzak et al., 2022) by 0.05 eV per atom on average and 0.12 at most. r²SCAN's average was 0.06. This set-up missed some compounds of Ti or later groups' metals by up to 0.8. Quantum ESPRESSO gives the crystal's orbitals and size corrections, and QMCPACK its energy. The free atoms are QMCPACK's on PySCF's orbitals, or PySCF's alone for H, Li, Be, Na and Mg. Our own scripts extrapolate the energies.", "caveats": ["Spin–orbit coupling, which is left out, lowers the free atoms by about 0.21 eV per atom, by measured or calculated levels, so the cohesive energy of BaI₂ is too high by up to about that much, here and in a functional alike.", "The error is that of the walks' statistics and of the extrapolation from two supercells to an endless crystal, with an allowance for the fixed nodes and the pseudopotentials. That allowance, 0.06 eV per atom, mostly cancels between two forms of one formula. But a run scatters by about 0.02, or about its statistical error where that is larger, and such scatter doesn't cancel."]}, "notes": ["QMCPACK calculated the energy by diffusion Monte Carlo, with the nodes of LDA's orbitals, for the structure that r²SCAN+rVV10 relaxed, and moved no atom.", "The error is that of the walks' statistics and of the extrapolation from two supercells to an endless crystal, with an allowance for the fixed nodes and the pseudopotentials. That allowance, 0.06 eV per atom, mostly cancels between two forms of one formula. But a run scatters by about 0.02, or about its statistical error where that is larger, and such scatter doesn't cancel. The statistical error is a chosen aim, which longer walks would lower."], "structure": {"cell": {"a": 8.886, "b": 5.272, "c": 10.692}, "sites": [["Ba", "4c", 0.2493, 0.25, 0.1213], ["I", "4c", 0.027, 0.25, 0.8316], ["I", "4c", 0.1439, 0.25, 0.431]], "relaxed_in": "r²SCAN+rVV10", "starting_structure": "a measured one from the Crystallography Open Database"}, "values": {"cohesive_energy_by_diffusion_Monte_Carlo_in_eV_per_atom": 3.77, "correction_by_diffusion_Monte_Carlo_to_the_cohesive_energy_in_eV_per_atom": -0.04}, "notes_on_the_results": {"notes": ["Cohesive energy by diffusion Monte Carlo: 3.77 ± 0.09 eV per atom, from free atoms with the same pseudopotentials, without zero-point motion.", "r²SCAN+rVV10 itself gives 3.81 eV per atom, so the correction by diffusion Monte Carlo is −0.04 ± 0.09.", "The walks were in supercells of 12 and 36 atoms at a time step of 0.025 Ha⁻¹, and in the smaller at 0.05 too. Their cohesive energies were first corrected in LDA, by +0.089 and +0.002 eV per atom for their k-points, and by −0.424 and −0.141 for their size, after Kwee, Zhang and Krakauer (2008). The extrapolation to an endless crystal then changes the larger's by +0.050, and that to no time step by +0.050. The walks' statistics alone give an error of 0.029. Spin–orbit coupling, which is left out, lowers the free atoms by about 0.21 eV per atom, by measured or calculated levels, so the cohesive energy of BaI₂ is too high by up to about that much, here and in a functional alike."], "on_the_method": {"uncertainty_of_the_calculation": {"cohesive energy": "0.09 eV per atom"}}}, "run_times": {"this_calculation": ["Quantum ESPRESSO, LDA ground states without and with the KZK finite-size correction (12 atoms, 32 k-points, 150 Ry cutoff): 11 min on 16 vCPUs (AMD EPYC)."]}}